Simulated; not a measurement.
{"formula": "Y3ZrAl8", "space_group": "R3m", "property": "electric field gradients and quadrupole couplings", "method": {"name": "r²SCAN", "program": "dft", "known_error": "In our tests on 74 crystals, 83 quadrupole couplings of various elements lay typically 10% from the measured ones, and within 25% four times in five, though small ones can be far off."}, "notes": ["The gradients are for atoms at rest. Vzz is the tensor's principal value of largest size. A coupling is the size of eQVzz/h, for the isotope's tabulated quadrupole moment Q (Stone, IAEA, INDC(NDS)-0833, 2021). A site's number counts its element's sites in the structure's order."], "caution": "Some of these results are doubtful; see the notes after them.", "structure": {"cell": {"a": 5.488, "c": 26.902}, "sites": [["Y", "3a", 0, 0, 0], ["Y", "3a", 0, 0, 0.1256], ["Y", "3a", 0, 0, 0.5013], ["Zr", "3a", 0, 0, 0.6258], ["Al", "3a", 0, 0, 0.3129], ["Al", "3a", 0, 0, 0.8132], ["Al", "9b", 0.1664, 0.8336, 0.8981], ["Al", "9b", 0.1675, 0.8325, 0.3948]], "relaxed_in": "r²SCAN", "starting_structure": "a calculated one from the Alexandria database"}, "values": {"sites": {"Y1": {"Vzz_1e21_V_per_m2": 1.74, "asymmetry": 0.0}, "Y2": {"Vzz_1e21_V_per_m2": -0.4, "asymmetry": 0.0}, "Y3": {"Vzz_1e21_V_per_m2": -1.8, "asymmetry": 0.0}, "Zr": {"Vzz_1e21_V_per_m2": 0.05, "asymmetry": 0.0, "isotope": "91Zr", "quadrupole_coupling_size_MHz": 0.196, "highest_NQR_line_MHz": 0.059}, "Al1": {"Vzz_1e21_V_per_m2": 0.67, "asymmetry": 0.0, "Vzz_axis": "along c", "isotope": "27Al", "quadrupole_coupling_size_MHz": 2.38, "highest_NQR_line_MHz": 0.713}, "Al2": {"Vzz_1e21_V_per_m2": 1.45, "asymmetry": 0.0, "Vzz_axis": "along c", "isotope": "27Al", "quadrupole_coupling_size_MHz": 5.13, "highest_NQR_line_MHz": 1.54}, "Al3": {"Vzz_1e21_V_per_m2": 1.0, "asymmetry": 0.36, "Vzz_axis": "at 34° to its shortest bond (to Al)", "isotope": "27Al", "quadrupole_coupling_size_MHz": 3.56, "highest_NQR_line_MHz": 1.04}, "Al4": {"Vzz_1e21_V_per_m2": 1.09, "asymmetry": 0.26, "Vzz_axis": "at 36° to its shortest bond (to Al)", "isotope": "27Al", "quadrupole_coupling_size_MHz": 3.86, "highest_NQR_line_MHz": 1.14}}}, "ground_state": {"method": "r²SCAN", "program": "dft", "energy_above_hull_meV_per_atom": 17, "magnetic_order": "none"}, "notes_on_the_results": {"notes": ["By Löwdin's projections, Al2's p orbital along the axis of Vzz holds 0.66 electrons, and the two across it 0.85 each on average; Al3's p orbital along the axis of Vzz holds 0.67 electrons, and the two across it 0.84 each on average; Al4's p orbital along the axis of Vzz holds 0.67 electrons, and the two across it 0.84 each on average. These counts move charge from anions to cations, so they compare only between sites with like neighbours, and to about 0.03 electron. In our tests an imbalance of under 0.2 electron followed the gradient poorly.", "At Y1, Y2, Y3 and Zr, a coarser mesh of k-points may change the gradient by up to a quarter, or by 0.04 × 10²¹ V/m² where it is small."]}, "run_times": {"this_property": ["r²SCAN single point with electric field gradients (12 atoms, 864 k-points): 10 s on 16 vCPUs (AMD EPYC).", "r²SCAN single point with electric field gradients (12 atoms, 500 k-points): 18 s on 4 vCPUs (AMD EPYC).", "r²SCAN single point (12 atoms, 500 k-points): 25 s on 4 vCPUs (AMD EPYC).", "Together these used 5.5 vCPU-minutes."]}}